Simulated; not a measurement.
{"formula": "Sr2Rh3Cu", "space_group": "R-3m", "property": "magnetic ground state among collinear orders", "method": {"name": "r²SCAN", "program": "dft", "known_error": "On metals with no moment on V to Ni or in an f shell in our tests, it told rightly whether a magnet has a net moment or is an antiferromagnet in 4 of 7, gave moments to 7 of 18 that have no magnetic order, and made weak magnets' moments several times too large. Its competing phases and elements may have used any of our builds. Put on one zero, their energies agreed within 0.13 meV per atom in nine of ten, but about one magnetic run in fifty ended in another state."}, "notes": ["The moments are spins alone, and a site's is that within a sphere whose radius is about 0.4 of its atom's shortest bond.", "r²SCAN can give a metal moments that are too large, or that the real one lacks, and can choose the wrong order."], "caution": "Some of these results are doubtful; see the notes after them.", "values": {"magnetic_order": "antiferromagnetic", "kind_of_order_is_decided_in_this_method": false, "net_moment_μB_per_formula_unit": 0.0, "site_moments_μB": {"Rh": [0.41, -0.41]}, "list_of_orders": [{"order": "the ground state's order (spins opposed in all of the Rh–Rh pairs at 4.67 Å and none at 4.71 Å)", "energy_meV_per_magnetic_atom": -2.6}, {"order": "parallel spins", "energy_meV_per_magnetic_atom": 0}, {"order": "spins opposed in all of the Rh–Rh pairs at 4.67 Å and all at 4.71 Å (0.2 μB on only 2/3 of the Rh)", "energy_meV_per_magnetic_atom": 14.4}, {"order": "spins opposed in none of the Rh–Rh pairs at 4.67 Å and all at 4.71 Å (0.3 μB on only 2/3 of the Rh)", "energy_meV_per_magnetic_atom": 17.5}]}, "structure": {"cell": {"a": 5.448, "c": 13.152}, "sites": [["Sr", "6c", 0, 0, 0.3768], ["Rh", "9d", 0.5, 0, 0.5], ["Cu", "3a", 0, 0, 0]], "relaxed_in": "r²SCAN", "starting_structure": "a calculated one from the Alexandria database"}, "ground_state": {"method": "r²SCAN", "program": "dft", "energy_above_hull_meV_per_atom": 0}, "notes_on_the_results": {"notes": ["By their coarse meshes of k-points, the list's energies can be several meV off.", "The magnetic order is undecided, since the lowest states are too close to rank with confidence. One of them has a net moment of 1.2 μB per formula unit, and the values are for another. Spins are parallel out to 2.72 Å, and opposed in all of the Rh–Rh pairs at 4.66 Å and in none at 4.72 Å. The spins form alternating (001) layers, 4.4 Å apart.", "This is the lowest state found from nine collinear starts. The list's distances and energies, per Rh, are from rougher runs with fewer k-points, on the structure relaxed from parallel spins. With the two compared states relaxed and with the full k-points, this state lies 1.7 meV per Rh below parallel spins. The list leaves out the state without moments, which lies at +25.", "The ground state leaves out spin–orbit coupling, which is strong on Rh, and can change or remove the moments, and with them the order and any gap."]}}